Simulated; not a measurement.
{"formula": "Ni3AuBi8", "space_group": "R-3", "property": "optical response and colour of a metal", "method": {"name": "r²SCAN", "program": "dft", "known_error": "In our tests on 21 metals, its reflectance near 633 nm missed the measured one by 4 percentage points in the median, but by 19 to 28 in copper, TiN and AuAl₂, and in an earlier test by 38 in VN."}, "notes": ["The spectrum is that of independent particles, without local fields or spin–orbit coupling. The free electrons' damping isn't calculated, but taken as 0.1 eV. The transitions between bands are smeared by 0.1 eV, and their lifetimes, which would smooth peaks and dips, are left out.", "A reflectance is a flat surface's at normal incidence, and the colour is that of its mirror reflection in daylight. They and ε are means over polarisations. The film is free-standing and has that mean ε, and the sunlight is AM1.5G. The sphere is far smaller than the wavelength, and a value for a range is a mean over photon energy.", "The lowest plasmon is taken as the first energy at which ε₁ rises through zero with an ε₂ under 2, or under 5 if that zero is sharp. The strongest peak of energy loss can lie far higher. Over 8 eV ε₁ often grazes zero, so the plasmon can be many eV wide, and another zero could have counted. Its energy hasn't been tested against measurement."], "values": {"unscreened_plasma_energy_of_free_electrons_eV": 3.83, "least_unscreened_plasma_energy_over_polarisations_eV": 3.78, "polarisation_of_plasmon_and_onset": "none, as they are those of the mean ε", "lowest_plasmon_eV": 15.35, "interband_onset_eV": null, "reflectance_percent": {"450 nm": 68, "550 nm": 68, "633 nm": 68, "650 nm": 69}, "permittivity_at_633_nm": {"ε1": -13, "ε2": 30}, "interband_ε2": {"0.5 eV": 100, "0.75 eV": 86, "1 eV": 64, "1.25 eV": 49, "1.5 eV": 43, "2 eV": 29, "3 eV": 15, "5 eV": 5.5}, "plasmonic_quality_−ε1/ε2_at_633_nm": 0.43, "colour_CIELAB": {"L*": 86, "a*": -1, "b*": 0, "C*": 1}, "sunlight_absorbed_by_an_opaque_piece_percent": 29, "daylight_through_a_10_nm_film_percent": 14, "width_of_hyperbolic_range_eV": 0.0, "absorption_of_a_small_sphere_in_water_um2_per_um3": {"400 to 700 nm": 11, "700 to 1350 nm": 3.0}, "mean_interband_ε2_from_800_to_2500_nm": 66}, "structure": {"cell": {"a": 9.493, "c": 11.283}, "sites": [["Ni", "9d", 0.5, 0, 0.5], ["Au", "3b", 0, 0, 0.5], ["Bi", "6c", 0, 0, 0.1363], ["Bi", "18f", 0.0108, 0.2721, 0.6267]], "relaxed_in": "r²SCAN", "starting_structure": "a calculated one, made by putting other elements into a structure from the Materials Project or the Crystallography Open Database and relaxing it with the learned potential PET-OMat"}, "ground_state": {"method": "r²SCAN", "program": "dft", "energy_above_hull_meV_per_atom": 43, "magnetic_order": "none"}, "notes_on_the_results": {"notes": ["The free electrons' plasma energy is 3.83 eV (3.9 across c and 3.8 along c). With the transitions between bands, the lowest plasmon lies at 15.35 eV, where the mean ε₁ rises through zero and ε₂, with the free electrons' part, is 0.71.", "The mean ε₂ of the transitions between bands is already over 1 at 0.3 eV, the lowest energy that is looked at, so no onset is given. A clear window, in which it stays under 1 just above the plasmon, is looked for only where the plasmon lies under 5 eV.", "The absorption of a small sphere of it in water has no strong, clear peak between 0.5 and 5 eV, but rises to 91 μm² per μm³ by 5 eV. The sphere's plasmon needs ε₁ near −3.5 and a small ε₂."]}, "run_times": {"this_property": ["r²SCAN single point with independent-particle optics (12 atoms, 250 k-points, 196 bands, k·p interpolation between the k-points): 50 s on 16 vCPUs (AMD EPYC)."]}}